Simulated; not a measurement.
{"formula": "Cr4SnSe8", "space_group": "F-43m", "property": "magnetic moments under pressure", "method": {"name": "r²SCAN, from cells of slightly less and more volume with the shape and atoms relaxed, at 0 K", "program": "dft", "known_error": "In our tests of r²SCAN on three strongly magnetic metals, the net moment's fall with pressure was within 12% of the measured one in two of them, but three times too small in YFe₂, and in 29 crystals whose d ln m/d ln V was 1 or more, another meta-GGA found no magnetic order in half, and typically differed by a factor of two in the rest."}, "notes": ["The values leave out spin–orbit coupling.", "The remaining notes are on the crystal's structure and ground state.", "Without a U, r²SCAN can turn an insulating sulfide or selenide with moments into a metal, as r²SCAN did GaV₄S₈ in our tests, though most such metals had no gap in HSE06 either.", "r²SCAN can give a metal moments that are too large, or that the real one lacks, and can choose the wrong order."], "caution": "The crystal's structure or ground state is in some doubt; see the notes after the results.", "values": {"log_moment_slope_with_log_volume": 0.5, "hydrostatic_bulk_modulus_GPa": 51.4}, "structure": {"cell": {"a": 10.675}, "sites": [["Cr", "16e", 0.3836, 0.3836, 0.3836], ["Sn", "4a", 0, 0, 0], ["Se", "16e", 0.1392, 0.1392, 0.1392], ["Se", "16e", 0.6156, 0.6156, 0.6156]], "relaxed_in": "r²SCAN", "starting_structure": "a calculated one, made by putting other elements into a structure from the Materials Project or the Crystallography Open Database and relaxing it with the learned potential PET-OMat"}, "ground_state": {"method": "r²SCAN", "program": "dft", "energy_above_hull_meV_per_atom": 5, "magnetic_order": "ferromagnetic", "kind_of_order_is_decided_in_this_method": false}, "notes_on_the_results": {"notes": ["With 2% less and more volume (steps of 0.02 in ln V), and the shape and atoms relaxed, in the same magnetic order, the pressure changes by +1.07 and −0.98 GPa, which is a bulk modulus of 51.4 GPa.", "The integral of the spin density's size, which is 1.12 μB per atom, changes by −1.00% when squeezed and by +1.01% when stretched, so d ln m/d ln V is 0.50. The net moment changes by 0.000 and +0.001 μB per formula unit.", "The remaining notes are on the crystal's structure and ground state.", "The magnetic order is undecided, since the lowest states are too close to rank with confidence.", "Spin–orbit coupling takes the ground state's density of states at the Fermi level from 0.14 to 0.00 per eV per atom."]}, "run_times": {"this_property": ["r²SCAN relaxation in a fixed cell, 3 runs (13 atoms, 7×7×7 k-mesh, spin-polarised): from 36 s (4 steps) to 55 s (5 steps) on 16 vCPUs (AMD EPYC), summing to 2.4 min."]}}